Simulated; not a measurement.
{"series": "A free film of cubic (Fm-3m) ZrO2 with (111) faces, 5 layers of cations thick, bare", "what_changes": "the strain", "about": "These values are gathered from the members' own records, and the series may have further members that aren't given here. A pair of members is compared in the methods that have both. The methods disagree on it if two put it in opposite orders, each by more than any stated margin, and it's otherwise too close to tell if one is within that margin. Signs are counted likewise. A percentage is null where the mean size is within the margin. Agreement between methods doesn't show that they're right.", "quantities": [{"quantity": "the mean surface energy of its two faces, in J/m²", "methods_and_checks": ["Single points, in VASP unless another code is named, on r²SCAN+rVV10 structures that the learned potential PET-MAD searched, at 0 K with static nuclei. One-shot HSE06 is HSE06's energy and levels on r²SCAN+rVV10's orbitals, without self-consistency. r²SCAN+rVV10's bare surface energies, as means over Wulff shapes, against 17 measured on oxides, nearly all by calorimetry on powders: 28% off on average (our mark is 25%), and 7 are too large in size; the changes between them are 79% off (mark 50%), and 37 of 49 go the right way. This missed our marks. The measurements disagree too: monoclinic ZrO2 has 3.45 J/m² by its heat of solution (Radha et al., 2009), and 1.93 by that of adsorbing water (Drazin and Castro, 2015). r²SCAN+rVV10's shifts of the outer atoms, against 18 from diffraction on TiO2, Al2O3, MgO and ZnO: 64% off on average (our mark is 40%), and 12 are too large in size; 16 of 18 have the right sign. This missed our marks. A search with twice the effort, from another seed, found a lower form, by over 0.02 J/m², in 0 of 40 bare films that keep their phase. The largest gain was 0.00 J/m², or 0% of their mean surface energy. The records give the forms so found, but a film with no such start may have missed as much."], "members": [{"member": "at -3% biaxial strain", "note": "It keeps its phase only while its symmetry is held.", "r²SCAN+rVV10": 0.996, "r²SCAN": 0.751, "PBEsol": 0.752, "LDA": 1.009, "one-shot HSE06": 0.674}, {"member": "at -1.5% biaxial strain", "note": "It keeps its phase only while its symmetry is held.", "r²SCAN+rVV10": 1.14, "r²SCAN": 0.899, "PBEsol": 0.892, "LDA": 1.144, "one-shot HSE06": 0.828}, {"member": "at its crystal's own lattice", "note": "It keeps its phase only while its symmetry is held.", "r²SCAN+rVV10": 1.273, "r²SCAN": 1.038, "PBEsol": 1.021, "LDA": 1.263, "one-shot HSE06": 0.966}, {"member": "at +1.5% biaxial strain", "note": "It keeps its phase only while its symmetry is held.", "r²SCAN+rVV10": 1.396, "r²SCAN": 1.163, "PBEsol": 1.145, "LDA": 1.39, "one-shot HSE06": 1.104}, {"member": "at +3% biaxial strain", "note": "It keeps its phase only while its symmetry is held.", "r²SCAN+rVV10": 1.509, "r²SCAN": 1.281, "PBEsol": 1.256, "LDA": 1.492, "one-shot HSE06": 1.228}, {"member": "with its lattice free", "note": "It keeps its phase only while its symmetry is held.", "r²SCAN+rVV10": 1.145, "r²SCAN": 0.931, "PBEsol": 0.87, "LDA": 1.045, "one-shot HSE06": 0.82}], "agreement": {"margin": 0.02, "all methods": {"on_each_member's_sign": {"agree": 6, "disagree": 0}, "on_each_pair's_order": {"agree": 14, "disagree": 1}}, "r²SCAN against r²SCAN+rVV10": {"on_each_member's_sign": {"agree": 6, "disagree": 0}, "on_each_pair's_order": {"agree": 14, "disagree": 0, "too_close_to_tell": 1}, "mean_difference": -0.233, "mean_absolute_difference_as_percent_of_the_mean_size": 18.7, "mean_absolute_difference_in_changes_between_members_as_percent_of_their_mean_size": 5.7}, "PBEsol against r²SCAN+rVV10": {"on_each_member's_sign": {"agree": 6, "disagree": 0}, "on_each_pair's_order": {"agree": 14, "disagree": 0, "too_close_to_tell": 1}, "mean_difference": -0.254, "mean_absolute_difference_as_percent_of_the_mean_size": 20.4, "mean_absolute_difference_in_changes_between_members_as_percent_of_their_mean_size": 4.9}, "LDA against r²SCAN+rVV10": {"on_each_member's_sign": {"agree": 6, "disagree": 0}, "on_each_pair's_order": {"agree": 14, "disagree": 0, "too_close_to_tell": 1}, "mean_difference": -0.0193, "mean_absolute_difference_as_percent_of_the_mean_size": 2.0, "mean_absolute_difference_in_changes_between_members_as_percent_of_their_mean_size": 18.3}, "one-shot HSE06 against r²SCAN+rVV10": {"on_each_member's_sign": {"agree": 6, "disagree": 0}, "on_each_pair's_order": {"agree": 14, "disagree": 0, "too_close_to_tell": 1}, "mean_difference": -0.306, "mean_absolute_difference_as_percent_of_the_mean_size": 24.7, "mean_absolute_difference_in_changes_between_members_as_percent_of_their_mean_size": 9.1}}}, {"quantity": "the film's energy over the compound's usual crystal, in meV per cation", "methods_and_checks": ["Single points, in VASP unless another code is named, on r²SCAN+rVV10 structures that the learned potential PET-MAD searched, at 0 K with static nuclei. One-shot HSE06 is HSE06's energy and levels on r²SCAN+rVV10's orbitals, without self-consistency. r²SCAN+rVV10's bare surface energies, as means over Wulff shapes, against 17 measured on oxides, nearly all by calorimetry on powders: 28% off on average (our mark is 25%), and 7 are too large in size; the changes between them are 79% off (mark 50%), and 37 of 49 go the right way. This missed our marks. The measurements disagree too: monoclinic ZrO2 has 3.45 J/m² by its heat of solution (Radha et al., 2009), and 1.93 by that of adsorbing water (Drazin and Castro, 2015). r²SCAN+rVV10's shifts of the outer atoms, against 18 from diffraction on TiO2, Al2O3, MgO and ZnO: 64% off on average (our mark is 40%), and 12 are too large in size; 16 of 18 have the right sign. This missed our marks. A search with twice the effort, from another seed, found a lower form, by over 0.02 J/m², in 0 of 40 bare films that keep their phase. The largest gain was 0.00 J/m², or 0% of their mean surface energy. The records give the forms so found, but a film with no such start may have missed as much."], "members": [{"member": "at -3% biaxial strain", "note": "It keeps its phase only while its symmetry is held.", "r²SCAN+rVV10": 461.4, "r²SCAN": 433.3, "PBEsol": 387.3, "LDA": 381.6, "one-shot HSE06": 405.8}, {"member": "at -1.5% biaxial strain", "note": "It keeps its phase only while its symmetry is held.", "r²SCAN+rVV10": 461.6, "r²SCAN": 429.3, "PBEsol": 393.1, "LDA": 400.1, "one-shot HSE06": 409.1}, {"member": "at its crystal's own lattice", "note": "It keeps its phase only while its symmetry is held.", "r²SCAN+rVV10": 493.2, "r²SCAN": 457.0, "PBEsol": 428.0, "LDA": 447.2, "one-shot HSE06": 444.0}, {"member": "at +1.5% biaxial strain", "note": "It keeps its phase only while its symmetry is held.", "r²SCAN+rVV10": 553.2, "r²SCAN": 512.3, "PBEsol": 490.6, "LDA": 526.0, "one-shot HSE06": 509.9}, {"member": "at +3% biaxial strain", "note": "It keeps its phase only while its symmetry is held.", "r²SCAN+rVV10": 638.6, "r²SCAN": 593.7, "PBEsol": 575.7, "LDA": 624.6, "one-shot HSE06": 600.6}, {"member": "with its lattice free", "note": "It keeps its phase only while its symmetry is held.", "r²SCAN+rVV10": 457.4, "r²SCAN": 427.3, "PBEsol": 386.1, "LDA": 386.3, "one-shot HSE06": 403.1}], "agreement": {"margin": 3.0, "all methods": {"on_each_member's_sign": {"agree": 6, "disagree": 0}, "on_each_pair's_order": {"agree": 12, "disagree": 2, "too_close_to_tell": 1}}, "r²SCAN against r²SCAN+rVV10": {"on_each_member's_sign": {"agree": 6, "disagree": 0}, "on_each_pair's_order": {"agree": 13, "disagree": 0, "too_close_to_tell": 2}, "mean_difference": -35.4, "mean_absolute_difference_as_percent_of_the_mean_size": 6.9, "mean_absolute_difference_in_changes_between_members_as_percent_of_their_mean_size": 9.9}, "PBEsol against r²SCAN+rVV10": {"on_each_member's_sign": {"agree": 6, "disagree": 0}, "on_each_pair's_order": {"agree": 13, "disagree": 0, "too_close_to_tell": 2}, "mean_difference": -67.4, "mean_absolute_difference_as_percent_of_the_mean_size": 13.2, "mean_absolute_difference_in_changes_between_members_as_percent_of_their_mean_size": 7.1}, "LDA against r²SCAN+rVV10": {"on_each_member's_sign": {"agree": 6, "disagree": 0}, "on_each_pair's_order": {"agree": 13, "disagree": 1, "too_close_to_tell": 1}, "mean_difference": -49.9, "mean_absolute_difference_as_percent_of_the_mean_size": 9.8, "mean_absolute_difference_in_changes_between_members_as_percent_of_their_mean_size": 39.3}, "one-shot HSE06 against r²SCAN+rVV10": {"on_each_member's_sign": {"agree": 6, "disagree": 0}, "on_each_pair's_order": {"agree": 13, "disagree": 0, "too_close_to_tell": 2}, "mean_difference": -48.8, "mean_absolute_difference_as_percent_of_the_mean_size": 9.6, "mean_absolute_difference_in_changes_between_members_as_percent_of_their_mean_size": 10.2}}}, {"quantity": "the film's gap, in eV", "methods_and_checks": ["Single points, in VASP unless another code is named, on r²SCAN+rVV10 structures that the learned potential PET-MAD searched, at 0 K with static nuclei. One-shot HSE06 is HSE06's energy and levels on r²SCAN+rVV10's orbitals, without self-consistency. The crystals' ionisation energies in HSE06, one-shot or self-consistent, against 9 from photoemission on oxides and GaN: 7% off on average (our mark is 10%), and 3 are too large in size; the changes between them are 71% off (mark 50%), and 24 of 27 go the right way. This missed our marks. A search with twice the effort, from another seed, found a lower form, by over 0.02 J/m², in 0 of 40 bare films that keep their phase. The largest gain was 0.00 J/m², or 0% of their mean surface energy. The records give the forms so found, but a film with no such start may have missed as much. One-shot gaps are wider than self-consistent ones by 10% in TiO2, 32% in CeO2, and within 5% of them in our other compounds that had both."], "members": [{"member": "at -3% biaxial strain", "note": "It keeps its phase only while its symmetry is held.", "r²SCAN+rVV10": 4.15, "one-shot HSE06": 5.35}, {"member": "at -1.5% biaxial strain", "note": "It keeps its phase only while its symmetry is held.", "r²SCAN+rVV10": 4.09, "one-shot HSE06": 5.29}, {"member": "at its crystal's own lattice", "note": "It keeps its phase only while its symmetry is held.", "r²SCAN+rVV10": 4.04, "one-shot HSE06": 5.25}, {"member": "at +1.5% biaxial strain", "note": "It keeps its phase only while its symmetry is held.", "r²SCAN+rVV10": 3.99, "one-shot HSE06": 5.19}, {"member": "at +3% biaxial strain", "note": "It keeps its phase only while its symmetry is held.", "r²SCAN+rVV10": 3.94, "one-shot HSE06": 5.14}, {"member": "with its lattice free", "note": "It keeps its phase only while its symmetry is held.", "r²SCAN+rVV10": 4.12, "one-shot HSE06": 5.32}], "agreement": {"margin": 0.05, "one-shot HSE06 against r²SCAN+rVV10": {"on_each_member's_sign": {"agree": 6, "disagree": 0}, "on_each_pair's_order": {"agree": 10, "disagree": 0, "too_close_to_tell": 5}, "mean_difference": 1.2, "mean_absolute_difference_as_percent_of_the_mean_size": 29.6, "mean_absolute_difference_in_changes_between_members_as_percent_of_their_mean_size": 3.4}}}, {"quantity": "the crystal's ionisation energy through the film's faces, as their mean, in eV", "methods_and_checks": ["Single points, in VASP unless another code is named, on r²SCAN+rVV10 structures that the learned potential PET-MAD searched, at 0 K with static nuclei. One-shot HSE06 is HSE06's energy and levels on r²SCAN+rVV10's orbitals, without self-consistency. The crystals' ionisation energies in HSE06, one-shot or self-consistent, against 9 from photoemission on oxides and GaN: 7% off on average (our mark is 10%), and 3 are too large in size; the changes between them are 71% off (mark 50%), and 24 of 27 go the right way. This missed our marks. A search with twice the effort, from another seed, found a lower form, by over 0.02 J/m², in 0 of 40 bare films that keep their phase. The largest gain was 0.00 J/m², or 0% of their mean surface energy. The records give the forms so found, but a film with no such start may have missed as much. One-shot gaps are wider than self-consistent ones by 10% in TiO2, 32% in CeO2, and within 5% of them in our other compounds that had both."], "members": [{"member": "at -3% biaxial strain", "note": "It keeps its phase only while its symmetry is held.", "r²SCAN+rVV10": 7.47, "one-shot HSE06": 8.17}, {"member": "at -1.5% biaxial strain", "note": "It keeps its phase only while its symmetry is held.", "r²SCAN+rVV10": 7.34, "one-shot HSE06": 8.03}, {"member": "at its crystal's own lattice", "note": "It keeps its phase only while its symmetry is held.", "r²SCAN+rVV10": 7.19, "one-shot HSE06": 7.88}, {"member": "at +1.5% biaxial strain", "note": "It keeps its phase only while its symmetry is held.", "r²SCAN+rVV10": 7.05, "one-shot HSE06": 7.75}, {"member": "at +3% biaxial strain", "note": "It keeps its phase only while its symmetry is held.", "r²SCAN+rVV10": 6.93, "one-shot HSE06": 7.62}, {"member": "with its lattice free", "note": "It keeps its phase only while its symmetry is held.", "r²SCAN+rVV10": 7.25, "one-shot HSE06": 7.95}], "agreement": {"margin": 0.05, "one-shot HSE06 against r²SCAN+rVV10": {"on_each_member's_sign": {"agree": 6, "disagree": 0}, "on_each_pair's_order": {"agree": 15, "disagree": 0}, "mean_difference": 0.695, "mean_absolute_difference_as_percent_of_the_mean_size": 9.6, "mean_absolute_difference_in_changes_between_members_as_percent_of_their_mean_size": 2.5}}}, {"quantity": "the mean surface stress, in N/m", "methods_and_checks": ["Single points, in VASP unless another code is named, on r²SCAN+rVV10 structures that the learned potential PET-MAD searched, at 0 K with static nuclei. One-shot HSE06 is HSE06's energy and levels on r²SCAN+rVV10's orbitals, without self-consistency. It hasn't been checked against measurements. A search with twice the effort, from another seed, found a lower form, by over 0.02 J/m², in 0 of 40 bare films that keep their phase. The largest gain was 0.00 J/m², or 0% of their mean surface energy. The records give the forms so found, but a film with no such start may have missed as much."], "members": [{"member": "at -3% biaxial strain", "note": "It keeps its phase only while its symmetry is held.", "r²SCAN+rVV10": 5.89}, {"member": "at -1.5% biaxial strain", "note": "It keeps its phase only while its symmetry is held.", "r²SCAN+rVV10": 5.73}, {"member": "at its crystal's own lattice", "note": "It keeps its phase only while its symmetry is held.", "r²SCAN+rVV10": 5.4}, {"member": "at +1.5% biaxial strain", "note": "It keeps its phase only while its symmetry is held.", "r²SCAN+rVV10": 5.54}, {"member": "at +3% biaxial strain", "note": "It keeps its phase only while its symmetry is held.", "r²SCAN+rVV10": 5.26}]}]}